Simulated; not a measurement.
{"formula": "RbKNbF6", "space_group": "P-31c", "property": "orbital make-up of the electronic states", "method": {"name": "r²SCAN, with Löwdin's projections of the states", "program": "our DFT code", "known_error": "In our tests on 61 crystals, our DFT code and VASP agreed within 0.05 eV on a centre and 1 point on a share nine times in ten, but another choice of orbitals often changes a share by 10 to 60% of itself, and typically moves a centre by 0.1 eV, or by 0.3 for an early metal's d and 0.7 for a metal's p."}, "notes": ["Our DFT code projects the states on free atoms' orbitals, made orthogonal by Löwdin's method, and our own script averages over energy, so counts and shares are approximate.", "A shell's centre is the mean energy of the middle 80% of its filled states, over all its element's atoms, and its marks are the means around their 10% and 90% points. Its count includes its share of the bonds, so a formally empty shell has one too.", "What a shell has below the lowest energy that is counted, as in the 2s bands of N, O and F, is left out, so its count can be short.", "Energies are from the valence-band top, and states are counted down to −12 eV, or −17 for Rb 4p and K 3p. A shell may have gaps between its marks, so its centre is a mean and needn't be a level. Weight in a distant band can pull a mark far out, and the centre too.", "The shares of the highest filled and the lowest empty state are means over any states that are degenerate with them. Those within 0.3 eV can differ, since a flatter band nearby can outweigh that state.", "The rest of the states lies in shells that aren't named, such as most elements' outer s, or in no orbital, as between the atoms. Most metals' empty p shells aren't projected on, so their neighbours' counts and shares take in part of that weight.", "These states are calculated without spin–orbit coupling, which would split Rb 4p.", "The remaining notes are on the crystal's structure and ground state.", "r²SCAN can choose the wrong magnetic order, or give one to a crystal that really has none."], "caution": "The crystal's structure or ground state is in some doubt; see the notes after the results.", "values": {"filled_shells": {"Rb 4p": {"electrons_per_atom": 6.0, "centre_eV": -11.64, "lower_mark_eV": -11.7, "upper_mark_eV": -11.4}, "K 3p": {"electrons_per_atom": 6.0, "centre_eV": -14.38, "lower_mark_eV": -14.4, "upper_mark_eV": -14.4}, "Nb 4d": {"electrons_per_atom": 2.5, "centre_eV": -5.67, "lower_mark_eV": -8.0, "upper_mark_eV": 0.0}, "F 2p": {"electrons_per_atom": 5.6, "centre_eV": -6.39, "lower_mark_eV": -7.7, "upper_mark_eV": -5.5}}, "shares_within_0.3_eV_of_the_valence_band_top_percent": {"Nb 4d": 74, "F 2p": 20, "the rest": 6}, "shares_within_0.3_eV_of_the_conduction_band_bottom_percent": {"Nb 4d": 76, "F 2p": 19, "the rest": 5}, "shares_of_the_highest_filled_state_percent": {"Nb 4d": 74, "F 2p": 21, "the rest": 5}, "shares_of_the_lowest_empty_state_percent": {"Nb 4d": 77, "F 2p": 18, "the rest": 5}, "other_spins_edge_below_the_valence_band_top_eV": 5.39, "other_spins_edge_above_the_conduction_band_bottom_eV": 0.42, "top_and_bottom_have_opposite_spins": false}, "structure": {"cell": {"a": 6.552, "c": 9.453}, "sites": [["Rb", "2b", 0, 0, 0], ["K", "2c", "1/3", "2/3", 0.25], ["Nb", "2d", "2/3", "1/3", 0.25], ["F", "12i", 0.0726, 0.4074, 0.6417]], "relaxed_in": "r²SCAN", "starting_structure": "a calculated one from the Alexandria database"}, "ground_state": {"method": "r²SCAN", "program": "our DFT code", "energy_above_hull_meV_per_atom": 39, "magnetic_order": "ferromagnetic", "kind_of_order_is_decided_in_this_method": false}, "notes_on_the_results": {"notes": ["The highest energy at which Rb 4p holds most of the states is −11.59 eV, and the next band begins 3.45 eV above that. The highest energy at which K 3p holds most of the states is −14.34 eV, and the next band begins 2.55 eV above that.", "The remaining notes are on the crystal's structure and ground state.", "The magnetic order is undecided, since the lowest states are too close to rank with confidence.", "Without a U, the gap in r²SCAN of a compound with moments on an open d shell can be several times too narrow."]}, "run_times": {"this_property": ["Our DFT code, r²SCAN single point with density of states (18 atoms, 75 k-points, 600-point k-mesh for the density of states, spin-polarised): 36 s on 16 vCPUs (Intel Xeon)."]}}